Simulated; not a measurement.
{"formula": "Cs4CuAgP2", "space_group": "C2/m", "property": "spin–orbit splittings at the band edges", "method": {"name": "r²SCAN with spin–orbit coupling", "program": "dft", "known_error": "In our tests on 11 semiconductors with no atom heavier than tellurium, r²SCAN's split-off energies were typically 5% under the measured ones (in Carrier and Wei, arXiv:cond-mat/0403409), while its gaps are usually too narrow, and its spin splittings have had only one test against measurement (Sakano et al., arXiv:1205.3005)."}, "notes": ["The bands, and so the gap, were made self-consistent with spin–orbit coupling, with no atom moved.", "The crystal has an inversion, which with time reversal keeps every level twofold, so no band's spins are split.", "Coordinates of k are in the reciprocal axes of the conventional cell."], "caution": "The crystal's structure or ground state is in some doubt; see the notes after the results.", "structure": {"cell": {"a": 7.687, "b": 10.932, "c": 6.252, "beta": 91.08}, "sites": [["Cs", "8j", 0.1474, 0.3304, 0.2505], ["Cu", "2a", 0, 0, 0], ["Ag", "2c", 0, 0, 0.5], ["P", "4i", 0.2244, 0, 0.2304]], "relaxed_in": "r²SCAN+rVV10", "starting_structure": "a calculated one from the Open Quantum Materials Database"}, "values": {"r²SCAN_gap_without_the_coupling_eV": 1.07, "r²SCAN_gap_with_the_coupling_eV": 1.07, "valence_top_at": "Γ", "conduction_bottom_at": "zone-boundary point k = (0.5, 0.5, 0)", "valence_spin_splitting_meV": 0, "valence_spin_splitting_coefficient_α_eV_Å": 0, "conduction_spin_splitting_meV": 0, "conduction_spin_splitting_coefficient_α_eV_Å": 0}, "ground_state": {"method": "r²SCAN+rVV10", "program": "dft", "energy_above_hull_meV_per_atom": 2, "magnetic_order": "none"}, "notes_on_the_results": {"notes": ["Without the coupling, neither edge is a threefold level that lies clear of the other bands, so no split-off energy is given.", "The remaining notes are on the crystal's structure and ground state.", "At its size, the gap in r²SCAN+rVV10 is typically 20 to 40% too narrow, by our tests, and can be under half the real one."]}, "run_times": {"this_property": ["r²SCAN single point, 2 runs (8 atoms): 7 s (36 k-points) and 14 s (150 k-points) on 4 vCPUs (Intel Xeon).", "r²SCAN single point with band energies, 2 runs (8 atoms, 36 k-points): 13 s (bands at 42 k-points) and 28 s (bands at 79 k-points) on 4 vCPUs (Intel Xeon).", "r²SCAN+SOC single point with band energies (8 atoms, 36 k-points, with a search for the band edges over many further k-points): 14 s on 16 vCPUs (AMD EPYC).", "Together these used 7.9 vCPU-minutes."]}}